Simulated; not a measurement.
{"formula": "CsMnInBr4", "space_group": "P2_1/m", "property": "electric field gradients and quadrupole couplings", "method": {"name": "r²SCAN+U+rVV10 (U = 1.7 eV on Mn)", "program": "dft", "known_error": "In our tests on 74 crystals, none a known magnet or with a U, 83 quadrupole couplings lay typically 10% from the measured ones, but small ones can be far off, and in four salts with nearly degenerate d orbitals Fe's Mössbauer splittings were mostly 1.6 to 3 times too large."}, "notes": ["The gradients are for atoms at rest. Vzz is the tensor's principal value of largest size. A coupling is the size of eQVzz/h, for the isotope's tabulated quadrupole moment Q (Stone, IAEA, INDC(NDS)-0833, 2021). A site's number counts its element's sites in the structure's order.", "Spin–orbit coupling is left out, which can move the gradients at and beside In. In our tests it moved some heavy elements' by next to nothing, and Bi's in Bi₂Se₃ by over half.", "The gradients are those of the magnetic state, whose order, uneven filling of the orbitals or slight distortion can give a site a gradient or an asymmetry that the structure's symmetry forbids. Where it makes a site's atoms differ, the largest is given. An NQR line leaves out the hyperfine field of that order, which would split it.", "The remaining notes are on the crystal's structure and ground state.", "In our tests on five chlorides and bromides, the gap in r²SCAN with a U was up to 1.5 eV too narrow.", "r²SCAN+U+rVV10 can choose the wrong magnetic order, or give one to a crystal that really has none."], "caution": "Some of these results are doubtful; see the notes after them.", "values": {"sites": {"Cs": {"Vzz_1e21_V_per_m2": 2.24, "asymmetry": 0.5, "isotope": "133Cs", "quadrupole_coupling_size_MHz": 0.186, "highest_NQR_line_MHz": 0.039}, "Mn": {"Vzz_1e21_V_per_m2": -1.7, "asymmetry": 0.73, "isotope": "55Mn", "quadrupole_coupling_size_MHz": 13.6, "highest_NQR_line_MHz": 3.75}, "In": {"Vzz_1e21_V_per_m2": -3.75, "asymmetry": 0.92, "isotope": "115In", "quadrupole_coupling_size_MHz": 70.0, "highest_NQR_line_MHz": 10.8}, "Br1": {"Vzz_1e21_V_per_m2": 15.4, "asymmetry": 0.08, "Vzz_axis": "towards a neighbouring Mn", "isotope": "79Br", "quadrupole_coupling_size_MHz": 115, "highest_NQR_line_MHz": 57.4}, "Br2": {"Vzz_1e21_V_per_m2": -11.2, "asymmetry": 0.87, "Vzz_axis": "along b", "isotope": "79Br", "quadrupole_coupling_size_MHz": 83.7, "highest_NQR_line_MHz": 46.8}, "Br3": {"Vzz_1e21_V_per_m2": -11.3, "asymmetry": 0.84, "Vzz_axis": "at 88° to its shortest bond (to Mn)", "isotope": "79Br", "quadrupole_coupling_size_MHz": 84.2, "highest_NQR_line_MHz": 46.8}}}, "structure": {"cell": {"a": 6.508, "b": 7.603, "c": 10.812, "beta": 115}, "sites": [["Cs", "2e", 0.1828, 0.25, 0.4146], ["Mn", "2e", 0.6861, 0.25, 0.7984], ["In", "2e", 0.3514, 0.25, 1.0055], ["Br", "2e", 0.8685, 0.25, 0.6386], ["Br", "2e", 0.9092, 0.25, 0.0535], ["Br", "4f", 0.5643, 0.0166, 0.2638]], "relaxed_in": "r²SCAN+U+rVV10 (U = 1.7 eV on Mn)", "starting_structure": "a calculated one from the Alexandria database"}, "ground_state": {"method": "r²SCAN+U+rVV10", "program": "dft", "energy_above_hull_meV_per_atom": 57, "magnetic_order": "antiferromagnetic"}, "notes_on_the_results": {"notes": ["By Löwdin's projections, Br1's p orbital along the axis of Vzz holds 1.77 electrons, and the two across it 1.87 each on average; Br2's p orbital along the axis of Vzz holds 1.90 electrons, and the two across it 1.78 each on average; Br3's p orbital along the axis of Vzz holds 1.88 electrons, and the two across it 1.79 each on average. These counts move charge from anions to cations, so they compare only between sites with like neighbours, and to about 0.03 electron. In our tests an imbalance of under 0.2 electron followed the gradient poorly.", "Where the asymmetry is near 1, Vzz's sign and axis say little.", "The remaining notes are on the crystal's structure and ground state.", "The crystal's relaxation moved far from the starting structure."]}, "run_times": {"this_property": ["r²SCAN+U+rVV10 single point with electric field gradients (14 atoms, 90 k-points, spin-polarised): 2.0 min on 16 vCPUs (Intel Xeon).", "r²SCAN+U+rVV10 single point (14 atoms, 90 k-points, spin-polarised): 98 s on 16 vCPUs (Intel Xeon).", "Together these used 58 vCPU-minutes."]}}